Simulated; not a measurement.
{"formula": "TlCuPdF5", "space_group": "Imma", "property": "relaxed structure and formation energy", "method": {"name": "r²SCAN", "program": "our DFT code", "known_error": "On oxides and halides in our tests, it missed measured formation enthalpies by 0.07 eV per atom and volumes by 1% on average. Its competing phases and elements may have used any of our builds. Put on one zero, their energies agreed within 0.13 meV per atom in nine of ten, but about one magnetic run in fifty ended in another state."}, "notes": ["A learned potential took the relaxation's first steps, and DFT finished it. No distortion of lower symmetry was looked for, except any that an order of spins or orbitals brings, so the crystal may be unstable against one.", "The values with spin–orbit coupling rest on a further run, with no atom moved and the spins started along c. All the others leave it out. In our tests on six compounds, our DFT code and VASP differed by 0.01 eV per atom on average in the coupling's effect on the formation energy.", "The hull is built from a list of measured and predicted phases of these elements, in the same method. Most of those were relaxed by a learned potential and then loosely by DFT, which in a few left the potential's cell as it was.", "In our tests the cohesive energies of 22 transition metals missed by 0.4 eV per atom on average, and a compound carries its elements' errors in proportion.", "Without spin–orbit coupling, which lowers free atoms of Tl, Pb, Bi and Po, the cohesive energy is too high.", "A label such as F1 counts that element's sites, in the structure's order.", "Our list of phases has no other structure of this formula, so none was compared.", "Without a U, r²SCAN can turn an insulating oxide or halide with moments into a metal.", "r²SCAN can give a metal moments that are too large, or that the real one lacks, and can choose the wrong order."], "caution": "Some of these results are doubtful; see the notes after them.", "structure": {"cell": {"a": 6.287, "b": 7.23, "c": 10.894}, "sites": [["Tl", "4e", 0, 0.25, 0.5837], ["Cu", "4a", 0, 0, 0], ["Pd", "4c", 0.25, 0.25, 0.25], ["F", "4e", 0, 0.25, 0.9454], ["F", "16j", 0.2454, 0.0578, 0.1209]], "relaxed_in": "r²SCAN", "before_relaxation": {"source": "a calculated one, made by putting other elements into a structure from the Materials Project or the Crystallography Open Database and relaxing it with the learned potential PET-OMat", "space_group": "Imma", "cell": {"a": 6.269, "b": 7.406, "c": 11.086}, "sites": [["Tl", "4e", 0, 0.25, 0.6009], ["Cu", "4a", 0, 0, 0], ["Pd", "4c", 0.25, 0.25, 0.25], ["F", "4e", 0, 0.25, 0.9413], ["F", "16j", 0.247, 0.061, 0.1223]]}}, "values": {"formation_energy_eV_per_atom": -1.714, "energy_above_hull_meV_per_atom": 21, "cohesive_energy_eV_per_atom": 3.52, "band_gap_eV": 0.0, "states_at_fermi_level_per_eV_per_atom": 0.15, "unenhanced_sommerfeld_coefficient_mJ_per_K2_per_mol_of_atoms": 0.35, "density_g_per_cm3": 6.3, "volume_Å3_per_atom": 15.48, "magnetic_order": "antiferromagnetic", "kind_of_order_is_decided_in_this_method": true, "net_moment_μB_per_formula_unit": 0.0, "formation_energy_with_spin_orbit_eV_per_atom": -1.691, "band_gap_with_spin_orbit_eV": 0.0, "states_at_fermi_level_with_spin_orbit_per_eV_per_atom": 0.14, "dimensions_of_bonding": 3, "is_polar": false, "nearest_neighbours_Å": {"Cu–F": 1.9, "Pd–F": 1.98, "Tl–F": 2.77}, "neighbours": {"Tl": "10 F (4 at 2.77, 4 at 3.08 and 2 at 3.16 Å)", "Cu": "6 F (2 at 1.90 and 4 at 2.07 Å) [CuF₆ octahedron, angles 84 to 96°]", "Pd": "4 F at 1.98 Å [PdF₄ square]", "F1": "2 Cu at 1.90 Å (144° apart) and 2 Tl at 3.16 Å", "F2": "1 Pd at 1.98 Å, 1 Cu at 2.07 Å (Pd–F–Cu 127°) and 2 Tl at 2.77 and 3.08 Å"}, "shortest_distances_of_other_pairs_Å": {"Pd–Pd": 3.14, "Cu–Cu": 3.62, "Cu–Pd": 3.63, "Tl–Cu": 3.74, "Tl–Pd": 3.96}, "lowest_mixture_of_other_formulas": [{"formula": "TlPdF3", "space_group": "Pm-3m", "share_of_atoms": 0.625, "formation_energy_eV_per_atom": -1.678, "structure_is_from": "the Materials Project"}, {"formula": "CuF2", "space_group": "P2_1/c", "share_of_atoms": 0.375, "formation_energy_eV_per_atom": -1.833, "structure_is_from": "the Materials Project"}], "energy_above_that_mixture_meV_per_atom": 21}, "notes_on_the_results": {"notes": ["The states at the Fermi level are averaged over about 0.1 eV. Its bands overlap so little that this average may be what gives it most of them, so they and the Sommerfeld coefficient are only rough.", "Through its 10 F, Tl shares faces with 2 Tl and 4 Cu, edges with 2 Pd, and corners with 2 Tl and 4 Pd. Through its 6 F, Cu shares faces with 4 Tl, and corners with 2 Cu (Cu–F–Cu 144°) and 4 Pd. Through its 4 F, Pd shares edges with 2 Tl, and corners with 4 Tl and 4 Cu.", "The formation energy is relative to hcp Tl, fcc Cu, fcc Pd (ferromagnetic in r²SCAN, unlike the real metal; the moments lower that metal by about 10 meV per Pd atom) and F₂ molecules.", "Any gap is under 0.05 eV, as the valence and conduction bands touch or nearly do.", "With spin–orbit coupling any gap is at most 0.01 eV."]}, "run_times": {"relaxation_and_ground_state": ["The learned potential PET-MAD, first guess at the structure, which DFT may not use (16 atoms): 9 s on 4 vCPUs (Intel Xeon).", "Our DFT code, r²SCAN single point, 2 runs (16 atoms): 23 s (45 k-points, spin-polarised) and 30 s (128 k-points, light settings) on 4 vCPUs (Intel Xeon).", "Our DFT code, r²SCAN single point, 11 runs (spin-polarised, light settings): from 7 s (16 atoms, 128 k-points) to 50 s (64 atoms, 32 k-points) on 16 vCPUs, summing to 5.0 min.", "Our DFT code, r²SCAN relaxation, 4 runs (16 atoms, spin-polarised): from 16 s (384 k-points, 3 steps) to 79 s (384 k-points, 2 steps) on 16 vCPUs, summing to 2.6 min.", "Our DFT code, r²SCAN single point with band energies, 3 runs (16 atoms, 384 k-points, spin-polarised): from 45 s (bands at 26 k-points) to 83 s (bands at 262 k-points) on 16 vCPUs (Intel Xeon), summing to 3.2 min.", "Our DFT code, r²SCAN single point with density of states (16 atoms, 75 k-points, 600-point k-mesh for the density of states, spin-polarised): 42 s on 16 vCPUs (Intel Xeon).", "Our DFT code, r²SCAN+SOC single point with density of states (16 atoms, 75 k-points, 600-point k-mesh for the density of states): 4.2 min on 16 vCPUs (Intel Xeon).", "Our DFT code, r²SCAN+SOC single point with band energies (16 atoms, 75 k-points, bands at 16 k-points): 20 s on 16 vCPUs (AMD EPYC).", "Together these used 4.4 vCPU-hours."]}}